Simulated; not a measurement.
{"formula": "DyPdAs", "space_group": "Pnma", "property": "band gap", "method": {"name": "HSE06, without phonons or spin–orbit coupling", "program": "our DFT code", "known_error": "In our tests HSE06 closed several narrow gaps, of up to 0.3 eV, and an optical one of 0.75 eV. A zero can also be false where the real crystal has a lower symmetry."}, "notes": ["The remaining notes are on the crystal's structure and ground state.", "Dy is calculated as trivalent, with its 4f electrons held in the core, so their moment and levels are left out. Its PAW file is pslibrary's, regenerated with an added f projector that was set by agreement with VASP."], "caution": "The crystal's structure or ground state is in some doubt; see the notes after the results.", "structure": {"cell": {"a": 7.052, "b": 4.112, "c": 7.898}, "sites": [["Dy", "4c", 0.0311, 0.25, 0.1932], ["Pd", "4c", 0.1432, 0.25, 0.5632], ["As", "4c", 0.2472, 0.25, 0.8805]], "relaxed_in": "r²SCAN", "starting_structure": "a calculated one from the Materials Project"}, "values": {"band_gap_eV": 0.0}, "ground_state": {"method": "r²SCAN", "program": "our DFT code", "energy_above_hull_meV_per_atom": 0, "band_gap_eV": 0.0, "magnetic_order_without_4f_moments": "none"}, "notes_on_the_results": {"notes": ["The bands touch, cross or nearly do, so any gap is under 0.05 eV.", "The band edges aren't followed once the gap has closed, so how far the bands overlap or have crossed is unknown.", "The remaining notes are on the crystal's structure and ground state.", "The ground state's bands, in r²SCAN, touch or overlap only slightly, and that functional can close a real gap."]}, "run_times": {"this_property": ["Our DFT code, HSE06 single point with band energies (12 atoms, 72 k-points, bands at 11 k-points): 7.2 min on 16 vCPUs (AMD EPYC)."]}}